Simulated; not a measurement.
{"property": "capture of carriers at a defect's level", "host": "monoclinic HfO₂", "formula": "HfO2", "space_group": "P2_1/c", "defect": "Ba on a site of Hf next to C on a site of O", "symbol": "Ba_Hf–C_O", "level": "(0/-1)", "lies_on": "site 2 of O's 2 kinds (3 Hf at a mean 2.08 Å in the crystal)", "method": "Every value is calculated by DFT, and not measured, in our plane-wave PAW DFT code. Each is under its method's name: the screened hybrid HSE06; DD-r²SCAN, which is r²SCAN with a share of 1/ε∞ = 0.22 of unscreened exact exchange; the middle-range hybrid HISS; or plain r²SCAN, whose gap is too narrow. The cell has 144 sites, on r²SCAN's lattice, with one mean-value k-point and smooth cutoffs centred on 510 eV (HSE06 and HISS) and 540 eV (DD-r²SCAN and r²SCAN). Each charge's start came from a search of many sites, shapes and spins in r²SCAN and HSE06, on an earlier build. HSE06 relaxed those starts. To find two states that a downhill path joins, one charge's structure is then given the other charge and relaxed. Each method relaxed both states at those spins, and followed each along the line through the minima, with closed shells kept unpolarised. Lower electronic states were searched for at both minima's structures, and not at the other points. The points take a looser SCF tolerance than the default, which moved a test's energy by under 0.2 meV. Where the carrier leaves its orbital on the defect, the difference of the two curves is extended as a straight line. Levels have Kumagai and Oba's correction (Phys. Rev. B 89, 195205), and count from that method's own band edges. The ions beyond the cell are added, as a second vibration that a point charge displaces, to the relaxation energies, Huang–Rhys factors, light, barriers and cross-sections. Cross-sections follow Alkauskas, Yan and Van de Walle (Phys. Rev. B 90, 075202), on each method's anharmonic curves. All take HSE06's electron–phonon coupling with the bands within 26 meV of the edge, uncorrected for the cell's charge, and a point charge's Sommerfeld factor at HSE06's harmonic mean mass. That analysis is by our own code. There is no spin–orbit coupling, dispersion term, vibrational entropy or narrowing of the gap by vibrations.", "lab_check": {"result": "This kind missed most of the marks that were set before it was compared with measurements. Only its levels passed. The figures are HSE06's, mostly for Si, Ge and GaN, and no gate oxide or silicon nitride was checked.", "levels": "Passed in HSE06 and DD-r²SCAN, and missed in the other two. 55 of 57 were found, and missed by 0.13 eV on average (10% of the gap), and by up to 0.67. DD-r²SCAN's missed by 0.13, HISS's by 0.18 and r²SCAN's by 0.28. Differences within a host missed by 0.14 eV, which is 90% of their mean size, though those over 0.2 eV had the right sign in 93% of pairs. The only three in oxides (Ga₂O₃ and ZnO) were all about 0.4 eV too shallow (34 to 71% of their depth). HSE06's gaps of GaN and AlN are 8% too narrow, and the other hybrids' 5 to 16% too wide. Oxides' gaps may be further off.", "relaxation_energies": "Missed. 20 were too large by 0.17 eV on average (53% of the measured mean), as an offset and not a factor, and the other hybrids' were larger still. In GaN about 0.07 eV of that comes from how the measured ones are defined. Changes within a host were good to 28%, and those over 0.1 eV had the right sign in 96% of pairs. Ten phonon energies were 37% too low, largely as they leave out the ions beyond the cell.", "light": "Missed. All 16 energies were too low, by 0.45 eV on average (17%; DD-r²SCAN's missed by 12% and HISS's by 11%) and by up to 1.3 in ZnO, though changes over 0.2 eV within a host all had the right sign. Ten widths in GaN were within 11% on average, but their order was unreliable.", "cross_sections": "Missed badly. 30 of 44 got a value. The 16 that release under three times their relaxation energy were off by a median factor of 10, and by up to 10⁵. The other 14 were off by a median factor of about 6,000, and by up to 10¹⁰ or more, nearly all too low, as were all 7 at attractive centres.", "barriers": "Missed. The cross-sections' own had a value for only 11, which missed by 0.02 eV on average, or as much as their size. Of the 16 classical barriers on the curves, 8 were under 0.1 eV, and the rest were 0.12 to 2.3 eV. So a high barrier or a small cross-section here doesn't show that the real capture is slow."}, "known_error": "A random sample, of 69 levels of 25 defects, was repeated in HSE06 in a cell about twice as large, at one k-point. In gaps over 2 eV the levels moved by 0.3% of the gap on average, the relaxation energies by 1.5% of their mean and the barriers by 5% of theirs. In narrower gaps those were 1.3%, 7% and 27%, the last mostly in a few cases. Cross-sections typically moved under twofold, but at worst by over 10⁵ (in Ge). By the later, fuller set of those repeats, about one in nine distances between the minima, and one in seven Huang–Rhys factors, moved by 10% or more. Searching 26 crossings in all coordinates changed their barriers by about 20% of their mean, and lowered 5 by over 0.1 eV. In a small cell, VASP's HSE06 repeated 172 sums of the two relaxation energies to 0.3% of their mean in the wider gaps, and to 0.5% in the narrower. In one more it ended in another electronic state, and was 55% higher. A barrier that rests on an extended curve is rough. Searching 61 defects again, with three times the random moves, found a lower state at 7 of their 183 stable charges (4%).", "definitions": "Q is the mass-weighted distance along the straight line from the higher charge's minimum (x = 0) to the lower's (x = 1). A charge's relaxation energy is its energy at the other's structure above its own minimum. Its phonon energy is from the cell's curvature along Q about that minimum, and its Huang–Rhys factor counts the phonons in its relaxation. A barrier on the curves is the least classical energy at which the two states meet, with the carrier at its band's edge. Tunnelling or a crossing off the line can make a real activation energy far lower, and a repulsive centre's field adds to it. Marcus's is (released − λ)²/4λ, for the mean relaxation energy λ, where the two are within twofold. A capture is inverted if it releases more than the final charge's relaxation energy. Light's energies are vertical ones, between the level and that band's edge. They're given where they lie in the gap and both charges keep the carrier on the defect, and don't show that it glows. A width is at half height, for a Gaussian. It takes one vibration along the line for all those in the cell, and so is narrower than they would give wherever soft and stiff ones both take part. A cross-section is for direct capture by many phonons alone, into one final structure, and is the coefficient over √(3kT/m), with the density-of-states mass. It leaves out capture through excited or hydrogen-like states, other vibrations, Auger capture and light, so a real one can be far larger. The carrier is taken to be in its band, though many oxides trap holes by themselves. A host's atom between the sites, with an empty site beside it, has sometimes just swung aside by about 1 Å, with its bonds whole. A small v is a vacancy.", "notes_with_values_in_HSE06_unless_they_name_another_method": ["In this host HSE06 traps a hole with no defect, about 0.11 eV from its band's edge. So a defect binds one only by as much as its level is deeper than that.", "Some of these results are doubtful; see the notes after them."], "band_gap_eV": {"HSE06": 5.72, "DD-r²SCAN": 6.58, "HISS": 6.58, "r²SCAN": 4.59}, "level_above_valence_band_eV": {"HSE06": 4.72, "DD-r²SCAN": 5.17, "HISS": 5.39, "r²SCAN": 3.91}, "distance_between_the_minima_u½Å": {"HSE06": 3.25, "DD-r²SCAN": 3.34, "HISS": 3.31, "r²SCAN": 3.29}, "longest_move_of_an_atom_Å": {"HSE06": 0.25, "DD-r²SCAN": 0.25, "HISS": 0.25, "r²SCAN": 0.25}, "part_of_each_relaxation_energy_from_ions_beyond_the_cell_eV": 0.28, "states": [{"charge": 0, "net_spin_μB": 0, "structure_in_HSE06": "One C lies between the sites, with 2 O at 1.48 to 1.52 Å and 2 Hf at 2.18 to 2.41 Å. One Ba lies 0.53 Å from a 7-fold site of Hf, with 7 O at 2.36 to 2.87 Å and 1 C at 2.96 Å. A 3-fold site of O is empty, 2.10 Å from the C and 1.55 Å from the Ba. Those two atoms are 2.96 Å apart.", "relaxation_energy_eV": {"HSE06": 1.07, "DD-r²SCAN": 1.11, "HISS": 1.15, "r²SCAN": 1.02}, "phonon_energy_meV": {"HSE06": 25, "DD-r²SCAN": 25, "HISS": 26, "r²SCAN": 24}, "Huang_Rhys_factor": {"HSE06": 35.0, "DD-r²SCAN": 37.0, "HISS": 37.0, "r²SCAN": 34.0}}, {"charge": -1, "net_spin_μB": 1, "structure_in_HSE06": "One C lies between the sites, with 2 O at 1.50 to 1.51 Å and 2 Hf at 2.18 to 2.34 Å. One Ba lies 0.47 Å from a 7-fold site of Hf, with 7 O at 2.37 to 3.00 Å and 1 C at 3.03 Å. A 3-fold site of O is empty, 2.11 Å from the C and 1.62 Å from the Ba. Those two atoms are 3.03 Å apart.", "relaxation_energy_eV": {"HSE06": 1.04, "DD-r²SCAN": 1.1, "HISS": 1.13, "r²SCAN": 0.97}, "phonon_energy_meV": {"HSE06": 26, "DD-r²SCAN": 26, "HISS": 26, "r²SCAN": 24}, "Huang_Rhys_factor": {"HSE06": 33.0, "DD-r²SCAN": 35.0, "HISS": 35.0, "r²SCAN": 32.0}}], "electron_capture": {"reaction": "Ba_Hf–C_O(0) + e⁻ → Ba_Hf–C_O(-1)", "centre": "neutral", "energy_released_eV": {"HSE06": 1.0, "DD-r²SCAN": 1.41, "HISS": 1.18, "r²SCAN": 0.68}, "barrier_rests_on_an_extended_curve_in": "DD-r²SCAN and HISS", "barrier_on_the_curves_eV": {"HSE06": 0.0, "DD-r²SCAN": 0.02, "HISS": 0.0, "r²SCAN": 0.03}, "Marcus's_barrier_eV": {"HSE06": 0.0, "DD-r²SCAN": 0.02, "HISS": 0.0, "r²SCAN": 0.02}, "emitted_light_eV": {"DD-r²SCAN": 0.31, "HISS": 0.05}, "absorbed_light_that_frees_the_carrier_eV": {"HSE06": 2.07, "DD-r²SCAN": 2.53, "HISS": 2.33, "r²SCAN": 1.7}, "direct_multiphonon_cross_section_at_300_K_cm²": {"HSE06": 9.7e-16, "DD-r²SCAN": 5.9e-16, "HISS": 1e-15, "r²SCAN": 4e-16}, "its_range_among_the_hybrids_in_decades": 0.2, "in_HSE06": {"coupling_eV_per_u½Å": 0.0059, "coupling_taken_at": "Ba_Hf–C_O(-1)", "Sommerfeld_factor_at_300_K": 1.0, "coefficient_at_300_K_cm³_per_s": 9.1e-09, "cross_section_cm²": {"150 K": 1.6e-15, "450 K": 6.9e-16}, "its_activation_energy_near_300_K_eV": -0.02}}, "hole_capture": {"reaction": "Ba_Hf–C_O(-1) + h⁺ → Ba_Hf–C_O(0)", "centre": "attractive", "energy_released_eV": {"HSE06": 4.72, "DD-r²SCAN": 5.17, "HISS": 5.39, "r²SCAN": 3.91}, "barrier_on_the_curves_eV": {"HSE06": "over 2.5", "DD-r²SCAN": "over 2.5", "HISS": "over 2.5"}, "Marcus's_barrier_eV": {"HSE06": "over 2.5", "DD-r²SCAN": "over 2.5", "HISS": "over 2.5", "r²SCAN": 2.13}, "emitted_light_eV": {"HSE06": 3.65, "DD-r²SCAN": 4.05, "HISS": 4.25, "r²SCAN": 2.89}, "its_width_at_0_K_eV": {"HSE06": 0.49, "DD-r²SCAN": 0.49, "HISS": 0.5, "r²SCAN": 0.48}, "absorbed_light_that_frees_the_carrier_eV": {"DD-r²SCAN": 6.27, "HISS": 6.52}, "doubts_on_the_cross_section": "In HSE06 the capture releases over three times its relaxation energy, where one vibration gives far too little, and other routes usually take over. An attractive centre often captures much faster through its hydrogen-like states.", "direct_multiphonon_cross_section_at_300_K_cm²": {"HSE06": "under 1e-24", "DD-r²SCAN": "under 1e-24", "HISS": "under 1e-24", "r²SCAN": "under 1e-24"}, "in_HSE06": {"coupling_eV_per_u½Å": 0.014, "coupling_taken_at": "Ba_Hf–C_O(0)", "Sommerfeld_factor_at_300_K": 15.0}}, "agreement_between_methods": {"the_level_lies": {"in the gap's upper half": "HSE06, DD-r²SCAN, HISS and r²SCAN"}, "the_lower_barrier_on_the_curves_is": {"the electron's": "HSE06, DD-r²SCAN, HISS and r²SCAN"}, "the_electron's_capture_is": {"not inverted": "HSE06 and r²SCAN", "inverted": "DD-r²SCAN and HISS"}, "the_hole's_capture_is": {"inverted": "HSE06, DD-r²SCAN, HISS and r²SCAN"}, "range_of_λ_among_the_hybrids_as_percent_of_its_mean": 8}, "atoms_in_HSE06": {"orbital_that_takes_the_carrier": "By Löwdin's projections at x = 0.5 and one k-point, which can make like atoms differ, it has 32% on Hf2 (mostly d), 25% on Hf3 (mostly d) and 13% on Ba1 (mostly d), and 3% on the half of the atoms that is furthest from the defect.", "bonds_and_near_distances_that_change_most_Å_from_0_to_-1": ["Hf2–Hf3 3.77 → 3.52", "Hf4–O3 2.279 → 2.125", "O11–Hf2 2.122 → 2.257", "O5–Ba1 2.874 → 3.003", "O2–Ba1 3.404 → 3.482", "O10–Hf5 2.352 → 2.276", "Hf2–C1 2.412 → 2.343"], "columns": "atom | place at x = 0, in Å from the defect's middle | move to x = 1, in Å | moments at x = 0 and 1, in μB | Bader charges likewise", "nearest_atoms": ["C1 | 0.13 -1.40 0.82 | 0.02 0.01 0.05 | 0.00 0.03 | -0.06 -0.10", "Ba1 | -0.73 1.07 -0.57 | -0.06 0.02 -0.01 | 0.00 0.16 | 1.54 1.45", "O1 | -0.07 -2.82 1.23 | -0.02 -0.02 0.04 | 0.00 0.01 | -1.27 -1.25", "O2 | 0.32 -0.69 2.15 | -0.02 -0.01 0.05 | 0.00 0.00 | -1.26 -1.27", "Hf1 | -1.67 -1.53 2.04 | -0.01 0.00 0.01 | 0.00 0.00 | 2.62 2.62", "O3 | 2.71 -0.11 0.62 | 0.22 -0.05 0.10 | 0.00 0.05 | -1.43 -1.45", "O4 | 0.07 3.19 -1.23 | 0.00 0.01 0.00 | 0.00 0.00 | -1.34 -1.34", "O5 | 0.85 -0.33 -2.52 | 0.02 -0.05 -0.09 | 0.00 0.02 | -1.40 -1.40", "O6 | -1.97 -0.28 -2.10 | -0.02 -0.01 -0.03 | 0.00 0.00 | -1.39 -1.39", "Hf3 | 1.47 1.13 1.86 | 0.02 -0.06 -0.09 | 0.00 0.23 | 2.70 2.53", "O7 | 0.15 -2.52 -1.44 | -0.03 0.06 0.04 | 0.00 0.00 | -1.34 -1.35", "O8 | -0.30 1.96 1.75 | 0.02 0.01 -0.03 | 0.00 0.00 | -1.35 -1.35", "O9 | -2.52 -0.22 0.73 | -0.02 -0.02 0.01 | 0.00 0.00 | -1.37 -1.37", "O10 | 2.34 2.50 0.48 | 0.08 0.03 0.01 | 0.00 0.02 | -1.42 -1.43", "Hf4 | 3.58 -1.62 2.08 | 0.02 -0.01 0.01 | 0.00 0.01 | 2.77 2.76", "O11 | 2.87 -2.75 -2.16 | 0.00 0.01 0.01 | 0.00 0.01 | -1.40 -1.41", "Hf5 | 3.60 3.62 2.11 | 0.00 -0.02 -0.01 | 0.00 0.01 | 2.77 2.76"]}, "curves_in_HSE06": {"columns": "x | Q in u½Å | the cell's energy in eV above its own minimum, of Ba_Hf–C_O(0) | of Ba_Hf–C_O(-1). Brackets mark a point that the curve leaves out, as one charge's electrons are changing their state there or before it, and a dash one that wasn't obtained.", "points": ["-1.80 | -5.84 | 2.610 | –", "-1.33 | -4.32 | 1.406 | –", "-0.87 | -2.84 | 0.603 | –", "-0.42 | -1.38 | 0.140 | (1.282)", "0.00 | 0.00 | 0.000 | 0.759", "0.25 | 0.81 | 0.049 | 0.439", "0.50 | 1.63 | 0.195 | 0.199", "0.75 | 2.44 | 0.440 | 0.051", "1.00 | 3.25 | 0.783 | 0.000", "1.42 | 4.61 | 1.580 | 0.146", "1.84 | 5.98 | 2.678 | 0.607", "2.27 | 7.37 | 4.087 | 1.405", "2.71 | 8.82 | 5.869 | 2.604"]}, "host_crystal": {"primitive_cell_Å": ["5.1136 0.0000 -0.0068", "0.0000 5.1816 0.0000", "-0.8647 0.0000 5.2237"], "supercell_matrix": [[-1, 2, -1], [1, 2, 1], [2, -1, -1]], "nearest_image_Å": 12.4, "means_over_directions_in_r²SCAN": {"optical_permittivity": 4.55, "static_permittivity": 17.6, "mean_longitudinal_optical_phonon_meV": 83}, "masses_of_one_band_and_valley_in_HSE06": {"electron": {"density_of_states": 1.6, "harmonic_mean": 1.3}, "hole": {"density_of_states": 3.1, "harmonic_mean": 2.7}}}, "notes_on_the_results": {"notes_with_values_in_HSE06_unless_they_name_another_method": ["In Ba_Hf–C_O(0), C has left its site.", "Ba_Hf–C_O(0) is never the lowest charge if another defect of the same atoms counts at -2 (a negative U), by at least 0.38 eV: +2 and -2 are equal at 3.24 eV from the valence band's edge, though their lowest states and its own aren't all on one kind of site.", "This Ba_Hf–C_O(-1) lies 1.63 eV above the lowest that was found at that charge, which lies on site 1 of O's 2 kinds (4 Hf at a mean 2.20 Å in the crystal) and is no longer the defect as it's named. The level between the two charges' lowest states, which needs a change of site, is at 3.09 eV from the valence band's edge.", "In Ba_Hf–C_O(-1), C has left its site.", "Ba_Hf–C_O(-1) is never the lowest charge if another defect of the same atoms counts at -2 and the lowest form at -1 doesn't (a negative U), by at least 0.38 eV: +2 and -2 are equal at 3.24 eV from the valence band's edge, though their lowest states and its own aren't all on one kind of site."]}, "run_times": ["HSE06 relaxation and search for lower electronic states in our DFT code, 4 runs (144 atoms): 30 to 98 s each on one H100.", "HSE06 in our DFT code: both charges' relaxations, the points of both curves, and the searches for lower electronic states (144 atoms): 212 s on one H100.", "HSE06 relaxation of the perfect supercell, and band edges in the primitive cell, in our DFT code (144 atoms): 19 s on one H200.", "HSE06 electron–phonon couplings with the band edges in our DFT code (144 atoms): 157 s on one H100.", "DD-r²SCAN in our DFT code: both charges' relaxations, the points of both curves, and the searches for lower electronic states (144 atoms): 268 s on one H100.", "DD-r²SCAN relaxation of the perfect supercell, and band edges in the primitive cell, in our DFT code (144 atoms): 17 s on one H200.", "HISS in our DFT code: both charges' relaxations, the points of both curves, and the searches for lower electronic states (144 atoms): 295 s on one H100.", "HISS relaxation of the perfect supercell, and band edges in the primitive cell, in our DFT code (144 atoms): 49 s on one H200.", "r²SCAN in our DFT code: both charges' relaxations, the points of both curves, and the searches for lower electronic states (144 atoms): 1,365 s on 32 vCPUs (AMD EPYC 9755).", "r²SCAN relaxation of the perfect supercell, and band edges in the primitive cell, in our DFT code (144 atoms): 20 s on 32 vCPUs (AMD EPYC)."]}